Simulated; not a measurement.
{"formula": "Sc4CuZn2Al", "space_group": "R-3m", "property": "orbital make-up of the electronic states", "method": {"name": "r²SCAN, with Löwdin's projections of the states", "program": "our DFT code", "known_error": "In our tests on 61 crystals, our DFT code and VASP agreed within 0.05 eV on a centre and 1 point on a share nine times in ten, but another choice of orbitals often changes a share by 10 to 60% of itself, and typically moves a centre by 0.1 eV, or by 0.3 for an early metal's d and 0.7 for a metal's p."}, "notes": ["Our DFT code projects the states on free atoms' orbitals, made orthogonal by Löwdin's method, and our own script averages over energy, so counts and shares are approximate.", "A shell's centre is the mean energy of the middle 80% of its filled states, over all its element's atoms, and its marks are the means around their 10% and 90% points. Its count includes its share of the bonds, so a formally empty shell has one too.", "In our tests against measurement (in arXiv:1505.05245 and arXiv:2007.11150), r²SCAN put the d states of Zn and Cd 1.6 to 3.2 eV too high.", "Energies are from the Fermi level, and states are counted down to −12 eV, or −17 for Sc 3d, Zn 3d and Al 3p. A shell may have gaps between its marks, so its centre is a mean and needn't be a level. Weight in a distant band can pull a mark far out, and the centre too.", "Densities of states are of both spins, and are converged to about 5%, except beside narrow peaks and in dips. Those at the Fermi level are averaged over about 0.1 eV, so beside a steep edge they take in its tail.", "The rest of the states lies in shells that aren't named, such as most elements' outer s, or in no orbital, as between the atoms. Most metals' empty p shells aren't projected on, so their neighbours' counts and shares take in part of that weight.", "The d shell of Sc is wide enough to take in part of the neighbours' states, so its weight in the filled states and at the Fermi level can be too high."], "structure": {"cell": {"a": 4.702, "c": 22.961}, "sites": [["Sc", "6c", 0, 0, 0.1202], ["Sc", "6c", 0, 0, 0.371], ["Cu", "3a", 0, 0, 0], ["Zn", "6c", 0, 0, 0.2462], ["Al", "3b", 0, 0, 0.5]], "relaxed_in": "r²SCAN", "starting_structure": "a calculated one from the Alexandria database"}, "values": {"filled_shells": {"Sc 3d": {"electrons_per_atom": 2.0, "centre_eV": -1.68, "lower_mark_eV": -4.4, "upper_mark_eV": -0.2}, "Cu 3d": {"electrons_per_atom": 9.7, "centre_eV": -3.29, "lower_mark_eV": -3.5, "upper_mark_eV": -2.9}, "Zn 3d": {"electrons_per_atom": 9.9, "centre_eV": -7.3, "lower_mark_eV": -7.4, "upper_mark_eV": -7.2}, "Al 3p": {"electrons_per_atom": 2.9, "centre_eV": -2.3, "lower_mark_eV": -5.4, "upper_mark_eV": -0.8}}, "states_at_the_fermi_level_per_eV_per_atom": 0.6, "mean_states_per_eV_per_atom_in_ranges_from_the_fermi_level": {"−1.5 to 0 eV": 0.6, "−0.3 to 0 eV": 0.63, "0 to 0.3 eV": 0.69, "0 to 1.5 eV": 0.86}, "shares_at_the_fermi_level_percent": {"Sc 3d": 73, "Al 3p": 5, "Cu 3d": 3, "Zn 3d": 1, "the rest": 19}, "states_at_the_fermi_level_per_eV_per_atom_of_its_element": {"Sc 3d": 0.87, "Cu 3d": 0.14, "Zn 3d": 0.016, "Al 3p": 0.24}}, "ground_state": {"method": "r²SCAN", "program": "our DFT code", "energy_above_hull_meV_per_atom": 9, "magnetic_order": "none"}, "repeats": [{"of": "the analysis of the shells", "report": ["Our own script projected VASP's r²SCAN states of our DFT code's structure on free atoms' orbitals, made orthogonal by Löwdin's method, so counts and shares are approximate.", "Filled states per atom, of the shells that this analysis covers, with their centre, and in brackets their mean energies around the 10% and the 90% mark: Sc 3d, 2.0 electrons at −1.68 eV (−4.40 to −0.23); Cu 3d, 9.7 electrons at −3.30 eV (−3.53 to −2.91); Zn 3d, 9.9 electrons at −7.31 eV (−7.37 to −7.26); Al 3p, 2.9 electrons at −2.30 eV (−5.34 to −0.80).", "Energies are from the Fermi level, and states are counted down to −12 eV, or −17 for Sc 3d, Zn 3d and Al 3p. A shell may have gaps between its marks, and a little weight in a distant band can pull either one far out. The d shell of Sc is wide enough to take in part of its neighbours' states, so its count can be too high."]}, {"of": "the analysis of the Fermi level", "report": ["Our own script projected VASP's r²SCAN states of our DFT code's structure on free atoms' orbitals, made orthogonal by Löwdin's method, so counts and shares are approximate.", "States at the Fermi level, per eV and per atom of each element: Sc 3d 0.911, Cu 3d 0.138, Zn 3d 0.016 and Al 3p 0.247. So the states there are 73% Sc 3d, 3% Cu 3d, 1% Zn 3d, 5% Al 3p and 19% in other orbitals. The d shell of Sc is wide enough to take in part of its neighbours' states, so its share can be too high.", "All the states, of both spins, per eV and atom: 0.624 at the Fermi level. Below it they average 0.635 over 0.3 eV and 0.601 over 1.5 eV, and above it 0.697 and 0.855.", "Within 1.5 eV of the Fermi level, and averaged over about 0.1 eV, that density is highest (1.37) at +1.35 eV. It is lowest (0.31) at +0.75 eV."]}], "notes_on_the_results": {"notes": ["Within 1.5 eV of the Fermi level the density of states, per eV and atom and averaged over about 0.1 eV, is highest (1.38) at +1.35 eV. Within 1.5 eV of the Fermi level it is lowest (0.31) at +0.75 eV."]}, "run_times": {"this_property": ["Our DFT code, r²SCAN single point with density of states (8 atoms, 9×9×9 k-mesh, 16×16×16 k-mesh for the density of states): 23 s on 16 vCPUs (AMD EPYC)."]}}